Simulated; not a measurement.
{"formula": "KLaSiS4", "space_group": "P2_1", "property": "phonon spectrum", "method": {"name": "harmonic phonons by finite displacements in r²SCAN+rVV10", "program": "The DFT code for the forces and phonopy 4.13 for the interpolation, with our own scripts for the force constants and sums", "known_error": "In our tests of r²SCAN on insulators without moments, the highest optical frequency at Γ, without any longitudinal shift, was typically 1.3% from the measured one (91 crystals) and the entropy at 298 K 1.2% (62), with nine in ten within about 6 and 4%, but one soft polar mode was 30% too low."}, "notes": ["The force constants are from frozen waves at 8 distinct wavevectors, on a superlattice that is at least 13 Å across.", "The LO–TO splitting is from Born charges and ε∞ found by perturbation theory with r²SCAN.", "The optical frequencies at Γ are without the shift of the longitudinal modes.", "The sums over the modes are given whether or not the crystal survives to each temperature, and leave out anharmonicity and thermal expansion.", "An instability between the calculated wavevectors could be missed, as could a weak one to a uniform strain.", "The Debye temperature is that of a Debye spectrum with the same mean frequency, and can lie far from the usual one, which rests on the sound waves.", "The dispersion's lines are in the reciprocal axes of the conventional cell, and run from Γ up to the wave that doubles the primitive cell. A point with * is interpolated, which is least sure for the lowest branches, and can make a real mode imaginary. At ζ = 0 the longitudinal modes have their shift for that direction.", "Wavevectors q are in the reciprocal axes of the conventional cell.", "The remaining notes are on the crystal's structure and ground state.", "The gap in r²SCAN+rVV10 is typically 20 to 30% too narrow, by our tests."], "values": {"has_imaginary_modes": false, "highest_frequency_cm-1": 595, "optical_frequencies_at_gamma_cm-1": [58, 74, 76, 80, 81, 87, 89, 93, 113, 116, 121, 130, 134, 143, 152, 157, 159, 160, 163, 180, 181, 196, 212, 224, 230, 239, 254, 269, 270, 289, 294, 404, 405, 514, 516, 518, 527, 564, 565], "highest_longitudinal_frequency_at_gamma_cm-1": 594, "frequencies_at_zone_boundary_cm-1": {"q = (0, 0, 1/2)": [27, 32, 51, 58, 68, 71, 81, 86, 89, 90, 97, 109, 116, 123, 123, 132, 149, 153, 157, 159, 169, 170, 177, 182, 199, 210, 224, 230, 240, 255, 270, 272, 289, 298, 404, 406, 514, 515, 518, 536, 567, 568], "q = (1/2, 0, 0)": [35, 53, 59, 60, 74, 74, 79, 83, 87, 94, 101, 104, 119, 122, 123, 128, 146, 151, 152, 155, 167, 167, 178, 197, 197, 212, 226, 229, 240, 253, 268, 280, 292, 304, 403, 406, 512, 518, 520, 527, 577, 581], "q = (1/2, 0, 1/2)": [36, 41, 41, 57, 71, 74, 87, 87, 91, 94, 103, 105, 120, 121, 125, 125, 150, 150, 154, 155, 162, 167, 182, 195, 200, 210, 225, 229, 242, 248, 272, 279, 290, 302, 403, 405, 511, 517, 518, 527, 565, 595], "q = (0, 1/2, 0)": [45, 45, 57, 57, 73, 73, 81, 81, 91, 91, 112, 112, 125, 125, 131, 131, 144, 144, 157, 157, 176, 176, 197, 197, 215, 215, 229, 229, 255, 255, 266, 266, 280, 280, 399, 399, 514, 514, 538, 538, 559, 559], "q = (0, 1/2, 1/2)": [47, 47, 60, 60, 74, 74, 83, 83, 93, 93, 110, 110, 126, 126, 132, 132, 142, 142, 157, 157, 175, 175, 195, 195, 218, 218, 230, 230, 254, 254, 265, 265, 279, 279, 400, 400, 513, 513, 536, 536, 560, 560], "q = (1/2, 1/2, 0)": [50, 50, 65, 65, 74, 74, 82, 82, 93, 93, 112, 112, 119, 119, 125, 125, 148, 148, 157, 157, 183, 183, 196, 196, 215, 215, 233, 233, 240, 240, 270, 270, 285, 285, 399, 399, 515, 515, 532, 532, 567, 567], "q = (1/2, 1/2, 1/2)": [56, 56, 67, 67, 72, 72, 80, 80, 94, 94, 112, 112, 118, 118, 125, 125, 148, 148, 157, 157, 183, 183, 196, 196, 215, 215, 233, 233, 240, 240, 270, 270, 285, 285, 399, 399, 514, 514, 531, 531, 568, 568]}, "dispersion_cm-1": {"(ζ, 0, 0)": {"ζ = 0": [0, 0, 0, 58, 74, 76, 80, 82, 87, 89, 93, 113, 116, 121, 130, 135, 143, 155, 159, 159, 163, 178, 181, 196, 199, 213, 224, 230, 239, 259, 270, 274, 289, 306, 404, 406, 514, 516, 518, 531, 564, 585], "ζ = 1/4*": [25, 33, 46, 58, 74, 77, 81, 82, 86, 88, 98, 108, 118, 122, 127, 132, 140, 154, 155, 159, 165, 174, 178, 194, 200, 213, 226, 229, 241, 254, 269, 279, 290, 305, 403, 406, 513, 517, 519, 529, 569, 584], "ζ = 1/2": [35, 53, 59, 60, 74, 74, 79, 83, 87, 94, 101, 104, 119, 122, 123, 128, 146, 151, 152, 155, 167, 167, 178, 197, 197, 212, 226, 229, 240, 253, 268, 280, 292, 304, 403, 406, 512, 518, 520, 527, 577, 581]}, "(0, ζ, 0)": {"ζ = 0": [0, 0, 0, 72, 75, 76, 81, 86, 87, 93, 98, 113, 116, 121, 130, 134, 144, 152, 157, 160, 161, 175, 180, 184, 200, 212, 230, 231, 249, 254, 269, 271, 289, 294, 404, 405, 516, 517, 527, 540, 564, 565], "ζ = 1/4*": [23, 30, 44, 72, 74, 75, 79, 82, 87, 92, 109, 112, 118, 122, 131, 136, 142, 150, 158, 159, 170, 177, 181, 190, 206, 214, 229, 231, 252, 256, 267, 269, 285, 287, 402, 402, 515, 516, 531, 540, 561, 562], "ζ = 1/2": [45, 45, 57, 57, 73, 73, 81, 81, 91, 91, 112, 112, 125, 125, 131, 131, 144, 144, 157, 157, 176, 176, 197, 197, 215, 215, 229, 229, 255, 255, 266, 266, 280, 280, 399, 399, 514, 514, 538, 538, 559, 559]}, "(0, 0, ζ)": {"ζ = 0": [0, 0, 0, 58, 74, 76, 80, 82, 87, 89, 93, 113, 116, 121, 131, 143, 144, 153, 158, 159, 163, 176, 181, 183, 196, 212, 224, 231, 239, 256, 270, 272, 289, 299, 404, 405, 514, 516, 518, 536, 564, 572], "ζ = 1/4*": [18, 21, 34, 58, 73, 75, 79, 81, 87, 92, 95, 111, 116, 121, 131, 133, 148, 153, 157, 159, 164, 175, 179, 182, 197, 211, 224, 230, 239, 256, 270, 272, 289, 298, 404, 406, 514, 516, 518, 536, 565, 570], "ζ = 1/2": [27, 32, 51, 58, 68, 71, 81, 86, 89, 90, 97, 109, 116, 123, 123, 132, 149, 153, 157, 159, 169, 170, 177, 182, 199, 210, 224, 230, 240, 255, 270, 272, 289, 298, 404, 406, 514, 515, 518, 536, 567, 568]}}, "density_of_states": {"bin_width_cm-1": 40, "percent_of_modes": [2, 13, 16, 15, 11, 10, 9, 5, 0, 1, 4, 0, 5, 5, 4]}, "mean_frequency_cm-1": 221, "mean_frequency_by_element_cm-1": {"K": 100, "La": 105, "Si": 401, "S": 234}, "debye_temperature_of_the_mean_frequency_K": 423, "widest_gap_cm-1": 105, "branch_groups": [{"branches": 34, "range_cm-1": [0, 307], "kinetic_energy_percent": {"S": 58, "K": 18, "La": 18}}, {"branches": 2, "range_cm-1": [399, 406], "kinetic_energy_percent": {"S": 99}}, {"branches": 4, "range_cm-1": [511, 542], "kinetic_energy_percent": {"Si": 62, "S": 38}}, {"branches": 2, "range_cm-1": [559, 595], "kinetic_energy_percent": {"Si": 66, "S": 34}}], "zero_point_energy_meV_per_atom": 41.0, "vibrational_free_energy_meV_per_atom": {"50 K": 40, "100 K": 36, "200 K": 19, "298 K": -9, "600 K": -134, "1000 K": -359}, "vibrational_entropy_J_per_K_mol_atoms": {"50 K": 3.9, "100 K": 11.1, "200 K": 22.8, "298 K": 31.1, "600 K": 47.4, "1000 K": 59.9}, "isochoric_heat_capacity_J_per_K_mol_atoms": {"50 K": 7.0, "100 K": 13.7, "200 K": 19.7, "298 K": 22.1, "600 K": 24.1, "1000 K": 24.6}, "isochoric_specific_heat_at_298_K_J_per_g_K": 0.462, "mean_on_site_force_constant_N_per_m": {"K": 25, "La": 122, "Si": 323, "S": 136}, "rms_displacement_along_one_axis_at_298_K_Å": {"K": 0.161, "La": 0.114, "Si": 0.107, "S": 0.125}, "rms_displacement_along_one_axis_at_0_K_Å": {"K": 0.069, "La": 0.04, "Si": 0.05, "S": 0.057}, "rms_displacement_by_axis_at_298_K_Å": {"K": {"a": 0.174, "b": 0.17, "c": 0.128}, "La": {"a": 0.103, "b": 0.126, "c": 0.11}, "Si": {"a": 0.101, "b": 0.105, "c": 0.11}, "S": {"a": 0.119, "b": 0.133, "c": 0.117}}}, "structure": {"cell": {"a": 6.567, "b": 6.609, "c": 8.597, "beta": 107.56}, "sites": [["K", "2a", 0.2222, 0, 0.4324], ["La", "2a", 0.2679, 0.0113, 0.9477], ["Si", "2a", 0.2886, 0.4918, 0.1903], ["S", "2a", 0.0935, 0.4913, 0.3436], ["S", "2a", 0.108, 0.4686, 0.9383], ["S", "2a", 0.4869, 0.7519, 0.2264], ["S", "2a", 0.4892, 0.7495, 0.7643]], "relaxed_in": "r²SCAN+rVV10", "starting_structure": "a calculated one from the Materials Project"}, "ground_state": {"method": "r²SCAN+rVV10", "program": "dft", "energy_above_hull_meV_per_atom": 0, "magnetic_order": "none"}, "notes_on_the_results": {"notes": ["The zone's boundary is listed only where a wave doubles the cell. The softest mode there has 52% of its kinetic energy on La and 37% on S, and moves the atoms mostly along b. La moves furthest."]}, "run_times": {"this_property": ["r²SCAN+rVV10 single point (14 atoms, 48 k-points): 22 s on 4 vCPUs (AMD EPYC).", "r²SCAN+rVV10 single point, 189 runs: from 6 s (14 atoms, 48 k-points) to 21 s (28 atoms, 24 k-points) on 16 vCPUs (AMD EPYC), summing to 47 min.", "r²SCAN DFPT permittivity and Born charges with their ground state (14 atoms, 24 k-points, further k-points of its own for the field's response): 30 s on 16 vCPUs (AMD EPYC).", "phonopy, phonon spectrum and thermal properties from given force constants (14 atoms): 3 s on 4 vCPUs (AMD EPYC).", "phonopy, phonon density of states from given force constants (14 atoms): 2 s on 4 vCPUs (AMD EPYC).", "phonopy, phonon dispersion from given force constants (14 atoms): 1 s on 4 vCPUs (AMD EPYC).", "Together these used 13 vCPU-hours."]}}